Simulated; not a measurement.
{"material": "HfSn on AlGaN₂(0001)", "family": "contacts to nitride semiconductors", "design": {"semiconductor": "AlGaN2", "face": "(0001)", "contact": "HfSn"}, "name": "HfSn on AlGaN₂(0001)", "semiconductor": "AlGaN2", "semiconductor_face": "(0001)", "contact": "HfSn", "contact_structure": "relaxed from COD 2310242", "contact_space_group": "P2_13", "spin": "none, so any magnetic order is left out", "terminating_element": null, "segregated_element": null, "method": "Periodic cells of alternating semiconductor and contact, each with two interfaces and its own orientation of the contact, which takes the strain. The learned potential PET-MAD chose each cell's endings and arrangement. Our DFT code then relaxed all but the semiconductor's middle in r²SCAN (PAW, 480 eV). A barrier joins r²SCAN's Fermi level to the bulk's HSE06 band edges through the electrostatic potential in that middle, with spin–orbit coupling in the valence edge. It is the named face's, and the interface energy is the mean of that face's and the opposite one's. The interface energy is against the bulk semiconductor and the strained contact, whose strain energy is the learned potential's, at the chemical potentials given, which are in the middle of any range that is left free, and against the pure element for any added atoms. That with no reservoir has each cell at the potentials that favour it least, of those that the two crystals allow with the difference between the two mixed elements held as given. A relaxation has settled once its forces are under 0.12 eV/Å and the next step promises under 0.03 eV, or once they are under 0.35 eV/Å and two steps have gained under 0.03 eV.", "check_against_measurements": {"summary": "This method failed its comparison with measurements on such contacts. Against published electron barriers of 13 contacts on GaN and AlN, it was 1.16 eV off (root mean square), though studies of n-type and p-type layers differ by more than that among themselves. Within one study, the difference between two contacts was 1.00 eV off, which is worse than the 0.42 eV of predicting none. AlGaN₂, BN, most compounds and interface energies are unchecked. That comparison came before the search was made to favour stoichiometric faces, and a rerun of most of its cases was still worse than predicting none. The calculated gaps of GaN and AlN are 3.15 and 5.61 eV, against a measured 3.43 (Liu et al., MRS Proceedings) and 6.02 (Physical Review B 82, 075208, 2010). So these values are this method's, and aren't known to be a real contact's.", "properties": {}}, "notes": ["across this face the ordered alloy is a stack of pure planes, and each face is tried with only three of its four endings, so which parent compound's layer the contact meets, and a surplus of up to a plane, needn't be a preference", "on this polar face the barrier is rough, as the potential's slope in the semiconductor's middle is followed in a straight line to the face", "every interface is clean and at 0 K; the search lets the outer 3 to 4 Å of each crystal mix, which for a reactive metal can take up most or all of the contact, as that may be only 11 Å thick", "the search is short and can miss the lowest arrangement, and the barriers have no image lowering or band bending", "the k-mesh is shifted to leave out the zone's centre, so states at a band's very edge aren't sampled; a negative barrier means that the Fermi level lies in the band, and its size is rough", "VASP supplied the band edges' small steps from the k-mesh to the true extrema, and the spin–orbit shift", "the two mixed elements' chemical potentials differ as the energies of formation of AlN and GaN do, or as nearly as the contact allows", "in choosing the cells, any more or less N than a stoichiometric face has was priced at whichever end of the semiconductor's range of chemical potentials favours it least", "AlGaN₂ is an ordered crystal, which stands for the alloy with equal parts", "the search could add or remove outer atoms, so the element that meets the contact needn't be the one that usually ends this face"], "caution": "Some of these results are doubtful; see the notes after them.", "electron_barrier_eV": 1.56, "hole_barrier_eV": 2.63, "hse06_band_gap_eV": 4.18, "interface_energy_J_per_m2": 0.03, "interface_energy_with_no_reservoir_J_per_m2": 0.69, "values_are": "means over the cells", "cells_without_a_result": 0, "barrier_standard_error_eV": 0.28, "barrier_standard_error_is": "from these cells' scatter", "chemical_potentials_against_the_elements_eV": {"Al": -2.6, "Ga": -0.65, "N": -0.65, "Hf": -0.36, "Sn": -0.36}, "cells": [{"contact_face": "(111)", "contact_strains_percent": [4.3, 4.3], "area_angstrom2": 60.0, "formula": "Al28Ga34Hf22N69Sn16", "electron_barrier_eV": 1.83, "hole_barrier_eV": 2.35, "interface_energy_J_per_m2": -0.26, "rough_electron_barrier_at_the_opposite_face_eV": 1.44, "k_mesh": [4, 4, 1], "largest_force_eV_per_angstrom": 0.062, "relaxation_settled": true, "thickest_mixed_layer_angstrom": 0.0, "contact_atoms": 38, "contact_atoms_over_3.6_angstrom_from_the_semiconductors": 21, "structure_from_the_learned_potential": {"lattice_angstrom": [[-1.573, 8.172, 0.0], [-6.291, -5.448, 0.0], [1.792, 2.604, 37.924]], "species": ["Hf", "Sn", "Sn", "Sn", "Sn", "Hf", "Hf", "Hf", "Hf", "Hf", "N", "N", "N", "N", "N", "N", "N", "Ga", "Ga", "Ga", "Ga", "Ga", "Ga", "N", "N", "N", "N", "N", "N", "N", "Al", "Al", "Al", "Al", "Al", "Al", "Al", "N", "N", "N", "N", "N", "N", "N", "Ga", "Ga", "Ga", "Ga", "Ga", "Ga", "Ga", "N", "N", "N", "N", "N", "N", "N", "Al", "Al", "Al", "Al", "Al", "Al", "Al", "N", "N", "N", "N", "N", "N", "N", "Ga", "Ga", "Ga", "Ga", "Ga", "Ga", "Ga", "N", "N", "N", "N", "N", "N", "N", "Al", "Al", "Al", "Al", "Al", "Al", "Al", "N", "N", "N", "N", "N", "N", "N", "Ga", "Ga", "Ga", "Ga", "Ga", "Ga", "Ga", "Al", "N", "N", "N", "N", "N", "N", "N", "Al", "Al", "Al", "Al", "Al", "Al", "Ga", "N", "N", "N", "N", "N", "N", "N", "Ga", "Ga", "Ga", "Ga", "Ga", "Ga", "Hf", "N", "N", "N", "N", "N", "N", "Hf", "Hf", "Hf", "Hf", "Sn", "Sn", "Sn", "Sn", "Hf", "Hf", "Hf", "Sn", "Hf", "Sn", "Sn", "Sn", "Hf", "Hf", "Hf", "Sn", "Hf", "Sn", "Sn", "Sn", "Hf", "Hf", "Hf"], "cartesian_positions_angstrom": [[-3.14, 3.625, -14.995], [-7.859, 2.72, -14.623], [-4.745, 1.475, -13.472], [-2.636, -2.083, -13.471], [-6.77, -2.129, -13.469], [-1.321, 6.224, -12.392], [-1.804, 0.75, -12.388], [-6.303, 3.904, -12.384], [-3.146, 3.63, -11.886], [-4.719, -0.911, -11.325], [-0.002, -0.004, -10.848], [-2.998, 0.024, -10.659], [-6.387, 0.112, -10.656], [-4.77, -2.87, -10.658], [-4.709, 2.878, -10.553], [-3.016, 5.356, -10.55], [-1.714, 2.653, -10.551], [-6.251, 1.872, -9.88], [-1.543, -0.976, -9.881], [-6.363, -3.627, -9.88], [-3.237, 1.709, -9.74], [-1.437, 4.512, -9.74], [-4.764, 4.668, -9.74], [-1.551, -0.918, -7.958], [-6.309, -3.647, -7.957], [-6.294, 1.838, -7.956], [-3.173, 1.802, -7.862], [-1.547, 4.522, -7.86], [-4.715, 4.57, -7.861], [-4.718, -0.909, -7.867], [-3.192, -0.052, -7.319], [-4.739, -2.658, -7.318], [-6.223, -0.016, -7.318], [-0.0, -0.001, -7.324], [-1.576, 2.702, -7.289], [-4.735, 2.737, -7.289], [-3.125, 5.455, -7.289], [-4.731, -2.735, -5.432], [-6.296, 0.017, -5.432], [-3.13, -0.004, -5.432], [-4.724, 2.726, -5.428], [-0.001, 0.0, -5.453], [-1.573, 2.72, -5.428], [-3.143, 5.452, -5.428], [-6.29, -3.636, -4.746], [-1.565, 4.544, -4.75], [-4.719, -0.907, -4.767], [-6.297, 1.817, -4.746], [-1.571, -0.903, -4.746], [-3.148, 1.808, -4.75], [-4.726, 4.547, -4.75], [-6.291, -3.632, -2.798], [-1.573, 4.54, -2.798], [-4.718, -0.908, -2.798], [-6.291, 1.816, -2.798], [-1.573, -0.908, -2.798], [-3.145, 1.816, -2.798], [-4.718, 4.54, -2.798], [-4.718, -2.724, -2.226], [-6.291, 0.0, -2.226], [-3.145, 0.0, -2.226], [-4.718, 2.724, -2.226], [0.0, 0.0, -2.226], [-1.573, 2.724, -2.226], [-3.145, 5.448, -2.226], [-4.718, -2.724, -0.334], [-6.291, 0.0, -0.334], [-3.145, 0.0, -0.334], [-4.718, 2.724, -0.334], [0.0, 0.0, -0.334], [-1.573, 2.724, -0.334], [-3.145, 5.448, -0.334], [-6.291, -3.632, 0.334], [-1.573, 4.54, 0.334], [-4.718, -0.908, 0.334], [-6.291, 1.816, 0.334], [-1.573, -0.908, 0.334], [-3.145, 1.816, 0.334], [-4.718, 4.54, 0.334], [-6.291, -3.632, 2.3], [-1.573, 4.54, 2.3], [-4.718, -0.908, 2.3], [-6.291, 1.816, 2.3], [-1.573, -0.908, 2.3], [-3.145, 1.816, 2.3], [-4.718, 4.54, 2.3], [-4.718, -2.724, 2.872], [-6.291, 0.0, 2.872], [-3.145, 0.0, 2.872], [-4.718, 2.724, 2.872], [0.0, 0.0, 2.872], [-1.573, 2.724, 2.872], [-3.145, 5.448, 2.872], [-4.72, -2.726, 4.769], [-6.291, 0.006, 4.772], [-3.137, -0.004, 4.77], [-4.725, 2.723, 4.77], [-0.001, -0.004, 4.773], [-1.576, 2.727, 4.774], [-3.15, 5.455, 4.772], [-6.292, -3.637, 5.419], [-1.577, 4.55, 5.418], [-4.714, -0.906, 5.414], [-6.294, 1.82, 5.437], [-1.567, -0.906, 5.443], [-3.153, 1.812, 5.415], [-4.718, 4.538, 5.422], [-1.558, 8.187, 8.002], [-4.706, -0.905, 7.376], [-4.721, 4.532, 7.392], [-3.158, 1.807, 7.382], [-1.582, 4.557, 7.39], [-1.555, -0.907, 7.435], [-6.292, 1.819, 7.424], [-6.294, -3.637, 7.394], [-4.718, -2.718, 7.931], [-1.588, 2.73, 7.891], [-6.277, -0.012, 7.938], [-4.713, 2.724, 7.968], [-3.139, -0.003, 7.963], [-3.169, 5.441, 7.974], [-6.358, -3.446, 10.504], [-4.733, -2.704, 9.805], [-1.635, 2.766, 9.76], [-6.264, -0.051, 9.84], [-3.108, -0.006, 9.872], [-4.706, 2.703, 9.89], [-3.226, 5.421, 9.901], [-6.242, -5.427, 9.967], [-6.232, 1.717, 10.482], [-3.114, 1.804, 10.476], [-1.602, 4.562, 10.436], [-1.55, -0.951, 10.52], [-4.684, -0.937, 10.566], [-4.829, 4.52, 10.592], [-5.902, -4.882, 12.636], [-5.44, 4.168, 12.454], [-1.49, 4.536, 12.334], [-4.321, -1.017, 12.423], [-2.987, 1.761, 12.49], [-1.144, -0.948, 12.469], [-6.274, 1.579, 12.524], [-2.817, -0.181, 13.336], [-4.684, 2.541, 13.376], [-1.407, 2.853, 13.299], [-1.434, 6.001, 13.633], [-4.59, -2.497, 13.922], [-0.812, 0.494, 15.47], [-2.979, 4.057, 15.507], [-5.041, 0.515, 15.588], [-2.91, -1.632, 16.346], [-5.818, 3.356, 16.379], [-6.378, -2.064, 16.38], [-1.388, 6.221, 17.231], [-2.896, 1.686, 17.396], [-4.608, -0.506, 18.448], [-3.963, 4.247, 18.446], [-6.465, -4.138, 18.454], [-1.722, -1.129, 19.371], [-1.078, 4.13, 19.376], [-5.963, 2.05, 19.352], [-2.919, 1.682, 20.322], [-4.489, -2.855, 20.346], [-6.202, -4.967, 21.389], [-5.467, -0.31, 21.394], [-3.375, 4.893, 21.392], [-4.889, 2.546, 22.336], [-2.678, -0.441, 22.349], [-1.202, 2.958, 22.349]]}, "structure_relaxed_in_r2scan": {"lattice_angstrom": [[-1.573, 8.172, 0.0], [-6.291, -5.448, 0.0], [1.711, 2.639, 37.978]], "species": ["Hf", "Sn", "Sn", "Sn", "Sn", "Hf", "Hf", "Hf", "Hf", "Hf", "N", "N", "N", "N", "N", "N", "N", "Ga", "Ga", "Ga", "Ga", "Ga", "Ga", "N", "N", "N", "N", "N", "N", "N", "Al", "Al", "Al", "Al", "Al", "Al", "Al", "N", "N", "N", "N", "N", "N", "N", "Ga", "Ga", "Ga", "Ga", "Ga", "Ga", "Ga", "N", "N", "N", "N", "N", "N", "N", "Al", "Al", "Al", "Al", "Al", "Al", "Al", "N", "N", "N", "N", "N", "N", "N", "Ga", "Ga", "Ga", "Ga", "Ga", "Ga", "Ga", "N", "N", "N", "N", "N", "N", "N", "Al", "Al", "Al", "Al", "Al", "Al", "Al", "N", "N", "N", "N", "N", "N", "N", "Ga", "Ga", "Ga", "Ga", "Ga", "Ga", "Ga", "Al", "N", "N", "N", "N", "N", "N", "N", "Al", "Al", "Al", "Al", "Al", "Al", "Ga", "N", "N", "N", "N", "N", "N", "N", "Ga", "Ga", "Ga", "Ga", "Ga", "Ga", "Hf", "N", "N", "N", "N", "N", "N", "Hf", "Hf", "Hf", "Hf", "Sn", "Sn", "Sn", "Sn", "Hf", "Hf", "Hf", "Sn", "Hf", "Sn", "Sn", "Sn", "Hf", "Hf", "Hf", "Sn", "Hf", "Sn", "Sn", "Sn", "Hf", "Hf", "Hf"], "cartesian_positions_angstrom": [[-3.083, 3.604, -14.978], [-7.814, 2.684, -14.629], [-4.712, 1.44, -13.515], [-2.645, -2.113, -13.476], [-6.724, -2.112, -13.479], [-1.29, 6.196, -12.41], [-1.791, 0.748, -12.437], [-6.296, 3.912, -12.398], [-3.133, 3.659, -11.917], [-4.705, -0.92, -11.328], [-0.009, 0.0, -10.777], [-2.995, 0.043, -10.681], [-6.38, 0.105, -10.66], [-4.765, -2.869, -10.651], [-4.698, 2.869, -10.521], [-3.028, 5.366, -10.502], [-1.708, 2.671, -10.514], [-6.254, 1.875, -9.898], [-1.543, -0.962, -9.893], [-6.364, -3.629, -9.891], [-3.238, 1.729, -9.756], [-1.442, 4.507, -9.749], [-4.747, 4.663, -9.748], [-1.558, -0.912, -7.941], [-6.305, -3.644, -7.94], [-6.296, 1.834, -7.945], [-3.171, 1.802, -7.852], [-1.547, 4.526, -7.848], [-4.718, 4.567, -7.846], [-4.717, -0.908, -7.851], [-3.188, -0.048, -7.326], [-4.74, -2.663, -7.326], [-6.226, -0.011, -7.327], [-0.001, 0.0, -7.33], [-1.575, 2.703, -7.299], [-4.736, 2.734, -7.299], [-3.128, 5.458, -7.3], [-4.73, -2.736, -5.42], [-6.295, 0.017, -5.421], [-3.129, -0.004, -5.42], [-4.722, 2.725, -5.42], [0.0, -0.0, -5.442], [-1.573, 2.72, -5.42], [-3.142, 5.45, -5.42], [-6.291, -3.637, -4.753], [-1.565, 4.543, -4.759], [-4.718, -0.908, -4.776], [-6.296, 1.818, -4.753], [-1.569, -0.905, -4.753], [-3.147, 1.808, -4.758], [-4.725, 4.545, -4.759], [-6.291, -3.632, -2.798], [-1.573, 4.54, -2.798], [-4.718, -0.908, -2.798], [-6.291, 1.816, -2.798], [-1.573, -0.908, -2.798], [-3.145, 1.816, -2.798], [-4.718, 4.54, -2.798], [-4.718, -2.724, -2.226], [-6.291, 0.0, -2.226], [-3.145, 0.0, -2.226], [-4.718, 2.724, -2.226], [0.0, 0.0, -2.226], [-1.573, 2.724, -2.226], [-3.145, 5.448, -2.226], [-4.718, -2.724, -0.334], [-6.291, 0.0, -0.334], [-3.145, 0.0, -0.334], [-4.718, 2.724, -0.334], [0.0, 0.0, -0.334], [-1.573, 2.724, -0.334], [-3.145, 5.448, -0.334], [-6.291, -3.632, 0.334], [-1.573, 4.54, 0.334], [-4.718, -0.908, 0.334], [-6.291, 1.816, 0.334], [-1.573, -0.908, 0.334], [-3.145, 1.816, 0.334], [-4.718, 4.54, 0.334], [-6.291, -3.632, 2.3], [-1.573, 4.54, 2.3], [-4.718, -0.908, 2.3], [-6.291, 1.816, 2.3], [-1.573, -0.908, 2.3], [-3.145, 1.816, 2.3], [-4.718, 4.54, 2.3], [-4.718, -2.724, 2.872], [-6.291, 0.0, 2.872], [-3.145, 0.0, 2.872], [-4.718, 2.724, 2.872], [0.0, 0.0, 2.872], [-1.573, 2.724, 2.872], [-3.145, 5.448, 2.872], [-4.716, -2.726, 4.762], [-6.288, 0.002, 4.765], [-3.136, -0.003, 4.762], [-4.719, 2.723, 4.761], [0.002, -0.004, 4.764], [-1.574, 2.727, 4.766], [-3.147, 5.452, 4.765], [-6.29, -3.636, 5.42], [-1.574, 4.548, 5.427], [-4.711, -0.907, 5.422], [-6.288, 1.818, 5.436], [-1.566, -0.908, 5.443], [-3.15, 1.812, 5.424], [-4.715, 4.537, 5.43], [-1.553, 8.182, 7.994], [-4.702, -0.905, 7.375], [-4.719, 4.532, 7.388], [-3.152, 1.808, 7.38], [-1.577, 4.554, 7.389], [-1.556, -0.909, 7.414], [-6.283, 1.818, 7.399], [-6.292, -3.636, 7.374], [-4.722, -2.722, 7.946], [-1.578, 2.725, 7.918], [-6.273, -0.006, 7.952], [-4.711, 2.722, 7.982], [-3.132, -0.004, 7.979], [-3.166, 5.445, 7.988], [-6.343, -3.506, 10.546], [-4.742, -2.713, 9.807], [-1.615, 2.75, 9.782], [-6.26, -0.036, 9.84], [-3.102, -0.006, 9.879], [-4.707, 2.704, 9.89], [-3.216, 5.429, 9.902], [-6.238, -5.439, 9.909], [-6.248, 1.736, 10.526], [-3.118, 1.809, 10.496], [-1.59, 4.555, 10.439], [-1.524, -0.936, 10.544], [-4.689, -0.945, 10.566], [-4.826, 4.53, 10.592], [-5.876, -4.832, 12.826], [-5.425, 4.206, 12.441], [-1.495, 4.559, 12.328], [-4.3, -1.011, 12.406], [-2.991, 1.802, 12.507], [-1.116, -0.876, 12.483], [-6.268, 1.602, 12.537], [-2.816, -0.165, 13.329], [-4.692, 2.581, 13.372], [-1.42, 2.868, 13.287], [-1.426, 6.001, 13.633], [-4.518, -2.469, 13.939], [-0.914, 0.554, 15.487], [-2.996, 4.055, 15.527], [-5.064, 0.494, 15.611], [-2.903, -1.583, 16.332], [-5.851, 3.313, 16.298], [-6.432, -2.086, 16.302], [-1.471, 6.242, 17.231], [-2.937, 1.661, 17.455], [-4.687, -0.596, 18.436], [-4.064, 4.275, 18.419], [-6.428, -4.135, 18.412], [-1.795, -1.094, 19.357], [-1.163, 4.074, 19.319], [-5.944, 2.024, 19.277], [-2.996, 1.662, 20.372], [-4.51, -2.893, 20.418], [-6.255, -5.022, 21.346], [-5.537, -0.314, 21.404], [-3.346, 4.881, 21.378], [-5.003, 2.574, 22.342], [-2.71, -0.517, 22.38], [-1.198, 2.946, 22.381]]}}, {"contact_face": "(111)", "contact_strains_percent": [4.3, 4.3], "area_angstrom2": 60.0, "formula": "Al28Ga33Hf18N65Sn16", "electron_barrier_eV": 1.28, "hole_barrier_eV": 2.9, "interface_energy_J_per_m2": 0.32, "rough_electron_barrier_at_the_opposite_face_eV": 1.23, "k_mesh": [4, 4, 1], "largest_force_eV_per_angstrom": 0.054, "relaxation_settled": true, "thickest_mixed_layer_angstrom": 1.8, "contact_atoms": 34, "contact_atoms_over_3.6_angstrom_from_the_semiconductors": 20, "structure_from_the_learned_potential": {"lattice_angstrom": [[-1.573, -8.172, 0.0], [6.291, -5.448, 0.0], [2.385, 2.352, 36.351]], "species": ["Hf", "Hf", "Hf", "Hf", "Sn", "Sn", "Sn", "Sn", "N", "Hf", "Hf", "Hf", "N", "N", "N", "N", "N", "N", "N", "Ga", "Ga", "Ga", "Ga", "Ga", "Ga", "Ga", "N", "N", "N", "N", "N", "N", "N", "Al", "Al", "Al", "Al", "Al", "Al", "Al", "N", "N", "N", "N", "N", "N", "N", "Ga", "Ga", "Ga", "Ga", "Ga", "Ga", "Ga", "N", "N", "N", "N", "N", "N", "N", "Al", "Al", "Al", "Al", "Al", "Al", "Al", "N", "N", "N", "N", "N", "N", "N", "Ga", "Ga", "Ga", "Ga", "Ga", "Ga", "Ga", "N", "N", "N", "N", "N", "N", "N", "Al", "Al", "Al", "Al", "Al", "Al", "Al", "N", "N", "N", "N", "N", "N", "N", "Ga", "Ga", "Ga", "Ga", "Ga", "Ga", "Ga", "Al", "N", "N", "N", "N", "N", "N", "Al", "N", "Al", "Al", "Al", "Al", "Al", "N", "Ga", "Ga", "N", "N", "N", "Ga", "N", "N", "Ga", "N", "Ga", "Hf", "Hf", "Hf", "Sn", "N", "Sn", "Sn", "Sn", "Hf", "Hf", "Hf", "Sn", "Hf", "Sn", "Sn", "Sn", "Hf", "Hf", "Hf", "Sn", "Hf", "Sn", "Sn", "Sn"], "cartesian_positions_angstrom": [[1.95, -7.453, -15.675], [0.698, -2.154, -15.602], [2.772, -11.101, -15.465], [-0.348, -5.332, -14.647], [4.546, -6.026, -14.402], [0.584, -8.864, -13.638], [3.822, -8.91, -13.635], [2.161, -3.931, -13.587], [-0.607, -6.258, -12.88], [3.794, -12.121, -12.433], [1.296, -6.428, -12.073], [-0.095, -1.963, -12.015], [6.165, -5.495, -10.821], [3.204, -10.987, -10.679], [1.455, -2.641, -10.647], [3.009, -5.489, -10.583], [4.82, -8.157, -10.574], [1.606, -8.023, -10.527], [0.151, -5.55, -10.37], [3.174, -9.09, -10.063], [3.08, -3.629, -10.026], [0.056, -8.996, -9.928], [4.595, -6.317, -9.866], [4.79, -11.803, -9.815], [0.034, -3.722, -9.786], [1.665, -6.358, -9.491], [3.15, -9.09, -8.018], [3.128, -3.621, -8.003], [-0.005, -9.061, -7.967], [4.708, -6.339, -7.931], [4.721, -11.822, -7.907], [-0.003, -3.646, -7.874], [1.596, -6.361, -7.659], [3.125, -10.889, -7.374], [4.696, -8.175, -7.347], [1.577, -2.716, -7.344], [6.292, -5.462, -7.316], [1.594, -8.223, -7.287], [3.179, -5.398, -7.256], [-0.019, -5.446, -7.236], [3.141, -10.894, -5.478], [1.577, -8.198, -5.42], [-0.017, -5.446, -5.387], [4.708, -8.167, -5.46], [3.163, -5.425, -5.399], [1.573, -2.72, -5.46], [0.003, -0.007, -5.444], [3.146, -3.611, -4.746], [-0.001, -9.085, -4.746], [4.7, -11.81, -4.749], [3.154, -9.09, -4.751], [1.578, -6.361, -4.754], [-0.004, -3.619, -4.754], [4.723, -6.359, -4.746], [3.145, -3.632, -2.798], [0.0, -9.08, -2.798], [4.718, -11.804, -2.798], [3.145, -9.08, -2.798], [1.573, -6.356, -2.798], [0.0, -3.632, -2.798], [4.718, -6.356, -2.798], [3.145, -10.896, -2.226], [1.573, -8.172, -2.226], [0.0, -5.448, -2.226], [4.718, -8.172, -2.226], [3.145, -5.448, -2.226], [1.573, -2.724, -2.226], [0.0, 0.0, -2.226], [3.145, -10.896, -0.334], [1.573, -8.172, -0.334], [0.0, -5.448, -0.334], [4.718, -8.172, -0.334], [3.145, -5.448, -0.334], [1.573, -2.724, -0.334], [0.0, 0.0, -0.334], [3.145, -3.632, 0.334], [0.0, -9.08, 0.334], [4.718, -11.804, 0.334], [3.145, -9.08, 0.334], [1.573, -6.356, 0.334], [0.0, -3.632, 0.334], [4.718, -6.356, 0.334], [3.145, -3.632, 2.3], [0.0, -9.08, 2.3], [4.718, -11.804, 2.3], [3.145, -9.08, 2.3], [1.573, -6.356, 2.3], [0.0, -3.632, 2.3], [4.718, -6.356, 2.3], [3.145, -10.896, 2.872], [1.573, -8.172, 2.872], [0.0, -5.448, 2.872], [4.718, -8.172, 2.872], [3.145, -5.448, 2.872], [1.573, -2.724, 2.872], [0.0, 0.0, 2.872], [3.143, -10.893, 4.784], [1.571, -8.171, 4.776], [0.003, -5.446, 4.776], [4.713, -8.174, 4.773], [3.145, -5.452, 4.774], [1.569, -2.719, 4.772], [0.002, -0.005, 4.776], [3.135, -3.636, 5.413], [0.005, -9.079, 5.43], [4.722, -11.808, 5.408], [3.142, -9.072, 5.424], [1.575, -6.358, 5.422], [-0.002, -3.625, 5.416], [4.718, -6.36, 5.42], [1.565, -2.719, 7.97], [4.718, -6.372, 7.4], [4.725, -11.813, 7.389], [1.577, -6.358, 7.414], [3.137, -9.068, 7.426], [3.126, -3.643, 7.388], [0.001, -3.624, 7.389], [3.131, -10.91, 7.878], [0.015, -9.072, 7.42], [0.003, -5.43, 7.919], [3.157, -5.452, 7.944], [4.733, -8.18, 7.971], [1.567, -8.157, 7.984], [6.286, -5.467, 7.937], [3.131, -10.947, 9.758], [3.154, -3.624, 10.631], [0.044, -3.612, 10.748], [-0.009, -5.403, 9.821], [6.266, -5.481, 9.848], [4.74, -8.21, 9.9], [-0.07, -9.067, 10.595], [3.178, -5.465, 9.859], [1.552, -8.118, 9.994], [4.708, -11.834, 10.406], [1.55, -2.677, 9.868], [4.743, -6.377, 10.66], [3.157, -9.177, 10.728], [1.56, -6.19, 10.831], [1.931, -2.886, 12.93], [4.637, -11.779, 12.956], [-0.094, -9.068, 12.578], [5.338, -6.951, 13.301], [2.957, -9.448, 13.688], [2.151, -5.786, 13.715], [0.304, -8.076, 14.331], [5.814, -9.688, 14.654], [4.48, -4.361, 14.981], [1.989, -2.719, 15.78], [3.625, -7.398, 15.874], [1.126, -5.999, 16.676], [6.085, -5.966, 16.734], [3.696, -10.184, 16.781], [-0.071, -3.428, 17.803], [1.076, -8.83, 17.786], [3.526, -4.269, 17.823], [3.644, -7.274, 18.777], [5.205, -11.919, 18.847], [2.85, -10.4, 19.783], [1.292, -5.101, 19.858], [0.5, -1.096, 19.751]]}, "structure_relaxed_in_r2scan": {"lattice_angstrom": [[-1.573, -8.172, 0.0], [6.291, -5.448, 0.0], [2.258, 2.372, 36.445]], "species": ["Hf", "Hf", "Hf", "Hf", "Sn", "Sn", "Sn", "Sn", "N", "Hf", "Hf", "Hf", "N", "N", "N", "N", "N", "N", "N", "Ga", "Ga", "Ga", "Ga", "Ga", "Ga", "Ga", "N", "N", "N", "N", "N", "N", "N", "Al", "Al", "Al", "Al", "Al", "Al", "Al", "N", "N", "N", "N", "N", "N", "N", "Ga", "Ga", "Ga", "Ga", "Ga", "Ga", "Ga", "N", "N", "N", "N", "N", "N", "N", "Al", "Al", "Al", "Al", "Al", "Al", "Al", "N", "N", "N", "N", "N", "N", "N", "Ga", "Ga", "Ga", "Ga", "Ga", "Ga", "Ga", "N", "N", "N", "N", "N", "N", "N", "Al", "Al", "Al", "Al", "Al", "Al", "Al", "N", "N", "N", "N", "N", "N", "N", "Ga", "Ga", "Ga", "Ga", "Ga", "Ga", "Ga", "Al", "N", "N", "N", "N", "N", "N", "Al", "N", "Al", "Al", "Al", "Al", "Al", "N", "Ga", "Ga", "N", "N", "N", "Ga", "N", "N", "Ga", "N", "Ga", "Hf", "Hf", "Hf", "Sn", "N", "Sn", "Sn", "Sn", "Hf", "Hf", "Hf", "Sn", "Hf", "Sn", "Sn", "Sn", "Hf", "Hf", "Hf", "Sn", "Hf", "Sn", "Sn", "Sn"], "cartesian_positions_angstrom": [[1.98, -7.42, -15.676], [0.745, -2.144, -15.644], [2.767, -11.115, -15.465], [-0.343, -5.261, -14.614], [4.657, -6.002, -14.433], [0.571, -8.834, -13.639], [3.804, -8.885, -13.64], [2.146, -3.948, -13.597], [-0.62, -6.209, -12.863], [3.768, -12.022, -12.499], [1.256, -6.44, -12.092], [-0.12, -1.941, -12.062], [6.176, -5.488, -10.756], [3.191, -10.971, -10.651], [1.447, -2.649, -10.622], [3.02, -5.484, -10.538], [4.821, -8.151, -10.547], [1.599, -8.025, -10.49], [0.14, -5.555, -10.333], [3.171, -9.082, -10.068], [3.072, -3.622, -10.042], [0.038, -9.003, -9.944], [4.608, -6.314, -9.862], [4.776, -11.826, -9.842], [0.028, -3.722, -9.799], [1.666, -6.355, -9.498], [3.151, -9.088, -7.989], [3.125, -3.619, -7.977], [-0.007, -9.063, -7.946], [4.709, -6.341, -7.899], [4.715, -11.826, -7.896], [-0.004, -3.644, -7.857], [1.596, -6.36, -7.65], [3.126, -10.89, -7.384], [4.698, -8.175, -7.351], [1.573, -2.716, -7.351], [6.292, -5.461, -7.32], [1.592, -8.22, -7.3], [3.176, -5.398, -7.265], [-0.021, -5.449, -7.258], [3.142, -10.897, -5.464], [1.577, -8.197, -5.41], [-0.016, -5.448, -5.384], [4.708, -8.169, -5.443], [3.162, -5.427, -5.388], [1.572, -2.721, -5.445], [0.004, -0.006, -5.428], [3.146, -3.612, -4.756], [-0.0, -9.086, -4.755], [4.701, -11.809, -4.759], [3.153, -9.092, -4.761], [1.577, -6.362, -4.768], [-0.005, -3.622, -4.765], [4.723, -6.36, -4.756], [3.145, -3.632, -2.798], [0.0, -9.08, -2.798], [4.718, -11.804, -2.798], [3.145, -9.08, -2.798], [1.573, -6.356, -2.798], [0.0, -3.632, -2.798], [4.718, -6.356, -2.798], [3.145, -10.896, -2.226], [1.573, -8.172, -2.226], [0.0, -5.448, -2.226], [4.718, -8.172, -2.226], [3.145, -5.448, -2.226], [1.573, -2.724, -2.226], [0.0, 0.0, -2.226], [3.145, -10.896, -0.334], [1.573, -8.172, -0.334], [0.0, -5.448, -0.334], [4.718, -8.172, -0.334], [3.145, -5.448, -0.334], [1.573, -2.724, -0.334], [0.0, 0.0, -0.334], [3.145, -3.632, 0.334], [0.0, -9.08, 0.334], [4.718, -11.804, 0.334], [3.145, -9.08, 0.334], [1.573, -6.356, 0.334], [0.0, -3.632, 0.334], [4.718, -6.356, 0.334], [3.145, -3.632, 2.3], [0.0, -9.08, 2.3], [4.718, -11.804, 2.3], [3.145, -9.08, 2.3], [1.573, -6.356, 2.3], [0.0, -3.632, 2.3], [4.718, -6.356, 2.3], [3.145, -10.896, 2.872], [1.573, -8.172, 2.872], [0.0, -5.448, 2.872], [4.718, -8.172, 2.872], [3.145, -5.448, 2.872], [1.573, -2.724, 2.872], [0.0, 0.0, 2.872], [3.15, -10.891, 4.772], [1.581, -8.17, 4.763], [0.009, -5.451, 4.766], [4.718, -8.173, 4.763], [3.152, -5.454, 4.764], [1.576, -2.716, 4.764], [0.005, -0.004, 4.766], [3.144, -3.637, 5.416], [0.013, -9.07, 5.435], [4.724, -11.809, 5.422], [3.147, -9.071, 5.442], [1.583, -6.361, 5.435], [0.002, -3.629, 5.418], [4.725, -6.362, 5.434], [1.577, -2.711, 7.95], [4.731, -6.373, 7.398], [4.724, -11.811, 7.385], [1.59, -6.359, 7.404], [3.147, -9.068, 7.421], [3.14, -3.644, 7.369], [0.009, -3.628, 7.368], [3.134, -10.909, 7.916], [0.026, -9.055, 7.4], [0.011, -5.436, 7.934], [3.17, -5.45, 7.967], [4.747, -8.187, 7.998], [1.584, -8.154, 8.024], [6.296, -5.463, 7.969], [3.118, -10.939, 9.782], [3.108, -3.614, 10.676], [0.11, -3.618, 10.738], [-0.001, -5.44, 9.806], [6.277, -5.479, 9.863], [4.756, -8.234, 9.902], [-0.046, -9.08, 10.612], [3.19, -5.468, 9.859], [1.595, -8.117, 10.015], [4.708, -11.835, 10.463], [1.568, -2.654, 9.799], [4.756, -6.398, 10.704], [3.19, -9.187, 10.781], [1.581, -6.154, 10.853], [1.837, -2.902, 12.98], [4.557, -11.756, 13.011], [-0.121, -9.097, 12.584], [5.279, -6.953, 13.355], [2.888, -9.483, 13.768], [2.008, -5.777, 13.819], [0.239, -8.08, 14.326], [5.736, -9.653, 14.772], [4.377, -4.394, 15.015], [1.89, -2.686, 15.848], [3.545, -7.412, 15.937], [1.038, -6.029, 16.783], [6.026, -5.917, 16.769], [3.557, -10.207, 16.838], [-0.195, -3.423, 17.871], [0.967, -8.844, 17.876], [3.41, -4.296, 17.874], [3.54, -7.252, 18.829], [5.127, -11.895, 18.97], [2.708, -10.4, 19.827], [1.197, -5.006, 19.964], [0.381, -1.094, 19.833]]}}], "notes_on_the_results": {"notes": ["in cell 1 the two interfaces together hold much more N than the semiconductor's formula gives, as the search could add and remove atoms; a real contact with less N to draw on could have another barrier", "in 1 of its 2 cells the two crystals have mixed, so the interface isn't abrupt: the barrier there is that of the mixed layer found, and not of the contact's own crystal and face, and the interface energy includes the heat of that reaction, as far as this thin cell and short search let it go", "the search could add or remove atoms at the chemical potentials given, as if from a reservoir, and the interface energy includes what that gained; had the two crystals been their only source, with pure elements left over or the alloy's proportions shifted, the same cells would give 0.69 J/m², or less if those elements reacted in turn"]}, "run_times": ["structure search with the learned potential PET-MAD, 7 runs (160 to 175 atoms): 634 to 832 s each on 16 vCPUs (AMD EPYC, Intel Xeon).", "r²SCAN relaxation in our DFT code, 2 runs (160 to 169 atoms): 405 to 853 s each on 16 vCPUs (Intel Xeon).", "r²SCAN single point in our DFT code (169 atoms): 1,298 s on 16 vCPUs (AMD EPYC).", "r²SCAN single point in our DFT code (160 atoms): 183 s on 16 vCPUs (AMD EPYC)."]}